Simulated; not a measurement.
{"formula": "Ag3SbS3", "space_group": "R3c", "property": "band gap", "method": {"name": "HSE06, without phonons or spin–orbit coupling, but for the values that name the coupling", "program": "dft", "known_error": "In our tests on 80 compounds of Cu or Ag, HSE06 missed the measured gap by 0.35 eV on average, and was usually too narrow."}, "notes": ["HSE06's band edges were sought on its k-mesh, at points where the ground state's bands lie at or near their edges, and where its own levels pointed to a narrower gap. So a place that symmetry doesn't fix is usually taken from those bands, and is only rough.", "The change that spin–orbit coupling makes to the gap is from HSE06 made self-consistent with it.", "Coordinates of k are in the reciprocal axes of the conventional cell.", "The remaining notes are on the crystal's structure and ground state.", "A real form can lie above another if it is made at high pressure or temperature. DFT can also misrank two forms, as r²SCAN puts rutile above anatase, and hcp Co above bcc."], "caution": "The crystal's structure or ground state is in some doubt; see the notes after the results.", "structure": {"cell": {"a": 10.931, "c": 9.261}, "sites": [["Ag", "18b", 0.0415, 0.4139, 0], ["Sb", "6a", 0, 0, 0.1333], ["S", "18b", 0.2135, 0.441, 0.6656]], "relaxed_in": "r²SCAN", "starting_structure": "a measured one from the Crystallography Open Database"}, "values": {"band_gap_eV": 1.65, "gap_type": "indirect", "valence_top_at": "Γ", "conduction_bottom_at": "zone-boundary point k = (0.5, 0.5, 0)", "least_direct_gap_eV": 2.32, "least_direct_gap_at": "near k = (0.13, 0.1, 0)", "band_gap_with_spin_orbit_eV": 1.64, "least_direct_gap_with_spin_orbit_eV": 2.18}, "measured": ["The measured band gap is 1.91 eV, at 300 K, from the optical absorption edge, on a single crystal, taken here to be of the form with space group R3c (Rudysh et al., Physical Chemistry Chemical Physics, 2023).", "A measured gap includes the effects of vibrations and of spin–orbit coupling, which usually narrow it, and an optical one is lower again by the exciton's binding. Where the gap is indirect, a value that isn't said to be direct or indirect may be the lowest direct gap.", "Measured: optical gap 1.93 eV (pyrargyrite, single crystal, 300 K, synthetic crystal, absorption edge)."], "ground_state": {"method": "r²SCAN", "program": "dft", "energy_above_hull_meV_per_atom": 9, "band_gap_eV": 1.13, "band_gap_with_spin_orbit_eV": 1.12, "magnetic_order": "none"}, "notes_on_the_results": {"notes": ["The remaining notes are on the crystal's structure and ground state.", "Its cell's c ends 6% longer than in the measured structure from which it began, which is beyond the usual error.", "The crystal lies 9 meV per atom above another structure of this formula, a measured one (COD 9009268) in space group P2_1/c."]}, "run_times": {"this_property": ["HSE06 single point with band energies, 2 runs (14 atoms): 33 s (3×3×3 k-mesh, bands at 2 k-points) and 58 s (54 k-points, bands at 3 k-points) on 16 vCPUs (AMD EPYC).", "HSE06+SOC single point with band energies (14 atoms, 3×3×3 k-mesh, bands at 2 k-points): 3.6 min on 32 vCPUs (AMD EPYC).", "Together these used 2.3 vCPU-hours."]}}